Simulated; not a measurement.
{"formula": "YCoNiGe2", "space_group": "I-4m2", "property": "magnetic ground state among collinear orders", "method": {"name": "r²SCAN", "program": "dft", "known_error": "On metals of V to Ni other than oxides and halides in our tests, it told rightly whether a magnet has a net moment or is an antiferromagnet in 82 of 96, made strong magnets' net moments 14% too large on average, and gave moments to 13 of 22 that have no magnetic order. Its competing phases and elements may have used any of our builds. Put on one zero, their energies agreed within 0.13 meV per atom in nine of ten, but about one magnetic run in fifty ended in another state."}, "notes": ["The moments are spins alone, and a site's is that within a sphere whose radius is about 0.4 of its atom's shortest bond.", "The polarisation is averaged over about 0.1 eV.", "Moments that are too large can reverse the polarisation's sign, as they do in iron.", "In our tests r²SCAN made most magnetic metals' net moments too large, a few by over half. A weak moment can be several times too large, and even a large one may not be real."], "caution": "Some of these results are doubtful; see the notes after them.", "structure": {"cell": {"a": 4.022, "c": 9.838}, "sites": [["Y", "2a", 0, 0, 0], ["Co", "2c", 0, 0.5, 0.25], ["Ni", "2d", 0, 0.5, 0.75], ["Ge", "4e", 0, 0, 0.3712]], "relaxed_in": "r²SCAN", "starting_structure": "a calculated one from the Alexandria database"}, "values": {"magnetic_order": "ferromagnetic", "kind_of_order_is_decided_in_this_method": true, "net_moment_μB_per_formula_unit": 1.45, "magnetisation_T": 0.21, "site_moments_μB": {"Co": 1.24, "Ni": 0.28}, "spin_polarisation_at_fermi_level_percent": 2, "list_of_orders": [{"order": "parallel spins", "energy_meV_per_magnetic_atom": 0}, {"order": "spins opposed in all of the Co–Co pairs at 4.02 Å and 1/3 at 5.68 Å", "energy_meV_per_magnetic_atom": 17.0}, {"order": "spins opposed in none of the Co–Co pairs at 4.02 Å and 1/3 at 5.68 Å", "energy_meV_per_magnetic_atom": 17.2}, {"order": "spins opposed in none of the Co–Co pairs at 4.02 Å and 2/3 at 5.68 Å", "energy_meV_per_magnetic_atom": 19.2}]}, "ground_state": {"method": "r²SCAN", "program": "dft", "energy_above_hull_meV_per_atom": 0}, "notes_on_the_results": {"notes": ["By their coarse meshes of k-points, the list's energies can be several meV off.", "This is the lowest state found from six collinear starts. The list's distances and energies, per Co, are from rougher runs with fewer k-points, on the structure relaxed from parallel spins. With the two compared states relaxed and with the full k-points, the best other state lies 7.1 meV per Co higher. The list leaves out further states, from +115 up."]}}